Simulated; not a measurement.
{"formula": "ZrTiN2", "space_group": "P4/mmm", "property": "vacancy", "of": {"defect": "N vacancy", "site": ["N", "1b", 0, 0, 0.5], "charge": 0}, "method": {"name": "r²SCAN supercell, relaxed in a fixed cell", "program": "dft", "known_error": "In 25 pure metals the vacancy's energy was 0.3 eV from the measured one on average and up to 1.1 eV off; no alloy or metallic compound was checked, and of magnetic compounds only two oxides, whose O vacancies were 0.3 and 0.9 eV too high."}, "notes": ["It is in a supercell of 68 atoms that repeats every 9.4 Å.", "In the compound the chemical potential of N is at most its element's, and wherever it is lower, the vacancy costs less by as much.", "An element's sites are numbered in the order in which the structure lists them."], "caution": "The crystal's structure or ground state is in some doubt; see the notes after the results.", "values": {"formation_energy_with_its_atom_put_in_its_element_eV": 2.98, "the_same_with_no_atom_moved_eV": 3.25, "element_as": "N₂ molecules", "change_of_net_moment_muB": 0.0}, "structure": {"cell": {"a": 3.141, "c": 4.427}, "sites": [["Zr", "1a", 0, 0, 0], ["Ti", "1d", 0.5, 0.5, 0.5], ["N", "1b", 0, 0, 0.5], ["N", "1c", 0.5, 0.5, 0]], "relaxed_in": "r²SCAN", "starting_structure": "an ordered model of a disordered alloy, made by putting other elements into a structure from the Materials Project or the Crystallography Open Database and relaxing it with the learned potential PET-OMat"}, "ground_state": {"method": "r²SCAN", "program": "dft", "energy_above_hull_meV_per_atom": 87, "magnetic_order": "none"}, "notes_on_the_results": {"notes": ["Of the sites that DFT relaxed, the cheapest is N1.", "Relaxing moves the nearest atoms: 2 Zr by under 0.01 Å on average; 4 Ti by 0.13 Å outwards on average.", "A learned potential (PET-OMat) gave DFT its first guesses, and found no other low minimum by pushing the atoms around this vacancy. Also relaxed: N2, 0.46 eV higher (its largest move is Ti's 0.08 Å). That comparison is only on the relaxation's coarser k-points.", "The remaining notes are on the crystal's structure and ground state.", "Another structure of this formula, one from the Materials Project in space group R-3m, lies 27 meV per atom below the crystal."]}, "run_times": {"this_property": ["The learned potential PET-OMat, relaxations of a supercell with a vacancy (67 atoms, 2 defect positions): 39 s on 16 vCPUs (Intel Xeon).", "r²SCAN relaxation in a fixed cell, 2 runs (3×3×3 k-mesh): 33 s (67 atoms, 5 steps) and 34 s (68 atoms, 4 steps) on 16 vCPUs (AMD EPYC).", "r²SCAN relaxation in a fixed cell (67 atoms, 3×3×3 k-mesh, 4 steps): 4 s on one H100 GPU.", "r²SCAN single point, 3 runs: from 8 s (4 atoms, 459 k-points) to 7.9 min (67 atoms, 3×3×3 k-mesh, spin-polarised) on 4 vCPUs, summing to 12 min.", "r²SCAN single point, 4 runs: from 19 s (4 atoms, 3,570 k-points) to 3.3 min (67 atoms, 210 k-points) on 16 vCPUs (AMD EPYC), summing to 5.0 min.", "r²SCAN single point, 2 runs (67 atoms, 3×3×3 k-mesh): 3 s and 4 s (spin-polarised) on one H100 GPU.", "Together these used 2.6 vCPU-hours and 11 s of an H100.", "Its runs, timed or not, include those on the perfect crystal, but not any shared ones behind its element's energy."]}}